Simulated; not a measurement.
{"formula": "CuMnO2", "space_group": "C2/m", "property": "a magnetic insulator's quasiparticle gap, and each spin's band edges", "method": {"name": "spin-polarised G₀W₀, starting from the crystal as relaxed in r²SCAN+U (U = 1.7 eV on Mn)", "program": "VASP 6.6.1; our DFT code", "settings": {"start": "r²SCAN+U"}, "as_run": ["The shifts are those of like states in PBEsol+U, at the edges' k-points and others near them in energy. They are found in a fixed potential, so any reordering of the d orbitals is left out."], "by_quantity": ["band gap, least direct gap: G₀W₀ from r²SCAN+U", "band gap: G₀W₀ from r²SCAN+U with spin–orbit coupling"], "spin_orbit_shift_from": {"band gap": "PBEsol+U"}, "in_general": "One step of many-body perturbation theory corrects each spin's band edges, in the ground state's magnetic order. Multiplets and phonons are left out, as is spin–orbit coupling unless named. Against 15 magnets' measured, mostly optical gaps, G₀W₀ from r²SCAN missed by 0.35 eV on average. From HSE06 it was near for Mn²⁺, and otherwise 0.8–1.8 eV too wide. In one more, nearly gapless in r²SCAN, both were far too narrow. VASP calculates every self-energy. Our own scripts extrapolate its results in mesh and basis, carry the basis's effect from state to state by a fit, interpolate between k-points, and add spin–orbit shifts from r²SCAN+U, or else PBEsol+U.", "caveats": ["In tests on several magnets, a second GW code with other pseudopotentials gave gaps up to 0.6 eV wider or narrower, which the stated numerical error doesn't cover."]}, "notes": ["G₀W₀ from r²SCAN+U, by VASP, on its structure and magnetic order from r²SCAN+U, with the screening's full dependence on frequency and without spin–orbit coupling or phonons. The start has a U of 1.7 eV on Mn, on which the result depends. G₀W₀'s self-energy takes that term's place."], "caution": "Some of these results are doubtful; see the notes after them.", "structure": {"cell": {"a": 5.618, "b": 2.895, "c": 5.869, "beta": 103.96}, "sites": [["Cu", "2a", 0, 0, 0], ["Mn", "2d", 0, 0.5, 0.5], ["O", "4i", 0.0938, 0, 0.3197]], "relaxed_in": "r²SCAN+U (U = 1.7 eV on Mn)", "starting_structure": "a calculated one from the Materials Project"}, "values": {"band_gap_by_G₀W₀_from_r²SCAN+U_in_eV": 1.45, "least_direct_gap_within_one_spin_by_G₀W₀_from_r²SCAN+U_in_eV": 1.85, "splitting_of_the_conduction_edge_between_the_spins_by_G₀W₀_from_r²SCAN+U_in_eV": 0, "splitting_of_the_valence_edge_between_the_spins_by_G₀W₀_from_r²SCAN+U_in_eV": 0, "edges_in_opposite_spins_by_G₀W₀_from_r²SCAN+U": false, "band_gap_of_the_r²SCAN+U_run_from_which_G₀W₀_starts_in_eV": 0.84, "margin_from_the_conduction_edge_up_to_the_lowest_empty_d_level_by_G₀W₀_from_r²SCAN+U_in_eV": 0, "band_gap_by_G₀W₀_from_r²SCAN+U_with_spin–orbit_coupling_in_eV": 1.44, "splitting_of_the_conduction_edge_between_the_spins_by_G₀W₀_from_r²SCAN+U_with_spin–orbit_coupling_in_eV": 0, "margin_from_the_conduction_edge_up_to_the_lowest_empty_d_level_by_G₀W₀_from_r²SCAN+U_with_spin–orbit_coupling_in_eV": 0}, "notes_on_the_results": {"notes": ["Band gap by G₀W₀: 1.45 eV, indirect. The least direct gap is 1.85 eV. That is in the zone of the magnetic cell, which is twice as large as the crystal's primitive cell and folds its bands.", "By their charge within the atoms' spheres, at the nearest k-points that were calculated, the states at the top are 73% Cu d, and those at the bottom 54% Mn d and 18% O p. In these runs r²SCAN+U's own gap is 0.84 eV. The electrons' permittivity ε∞, in the RPA on r²SCAN+U's orbitals, is 7.4 on the finest mesh, and 6.5 on the one before. The quasiparticles' weights Z are 0.65 at the top and 0.68 at the bottom.", "Convergence: meshes of 6 and 16 k-points, with the screening and the empty bands cut off at 100 eV, put the two edge states 1.79 eV apart. Extrapolating the mesh changes that by −0.01 eV, and extrapolating the basis by −0.33 eV. These steps are numerical, and only their sum is G₀W₀'s gap. The basis's effect was found on a coarse mesh, with cutoffs of up to 400 eV, and carried to these states by a fit on their orbitals. The gap's numerical error is about ±0.10 eV, mostly from the basis.", "With spin–orbit coupling and the spins along c, the gap is 1.44 eV. The shifts are those of like states in PBEsol+U, at the edges' k-points and others near them in energy. They are found in a fixed potential, so any reordering of the d orbitals is left out. Self-consistent r²SCAN+U was tried first, but didn't finish, or didn't reach this state or find its like levels."], "on_the_method": {"caveats": ["Its least direct gap is in the zone of its magnetic cell, which is larger than the crystal's primitive cell and folds its bands, so an indirect gap can appear direct.", "The gap's numerical error is about ±0.10 eV, mostly from the basis."], "uncertainty_of_the_calculation": {"band gap": "0.1 eV"}}}, "run_times": {"this_calculation": ["Our DFT code, r²SCAN+U single point with band energies (8 atoms, 420 k-points, bands at 6 k-points, spin-polarised): 20 s on 16 vCPUs (Intel Xeon)."]}}